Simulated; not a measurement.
{"formula": "NaUS3", "space_group": "P2_1/m", "property": "refractive index and optical absorption", "method": {"name": "r²SCAN+rVV10 by independent particles, moved to HSE06's gap, without excitons, local fields, phonons or spin–orbit coupling", "program": "dft", "known_error": "We have no test on magnets, and in our tests on 54 other crystals with direct gaps over 1.2 eV, it missed the refractive index measured below the gap by 3% on average."}, "notes": ["Spin–orbit coupling, which is left out, splits a partly filled f shell, and may change the gap and this spectrum markedly.", "The onsets share the error of HSE06's gap. We have no test on such magnets, and in our tests on four magnetic dioxides of actinides HSE06 missed the measured gap by 0.3 eV on average.", "The remaining notes are on the crystal's structure and ground state.", "A partly filled 5f shell has several states in r²SCAN, and a calculation can end in one that is up to 0.1 eV per atom above the lowest, with another gap and another ranking of the magnetic orders.", "The ground state's moments on uranium are the spins alone, without the orbital moments that spin–orbit coupling brings. The real moments on uranium, and their order, may be quite different, or they may vanish.", "r²SCAN puts the filled 5f levels of uranium too high and the empty ones too low, so the real gap may be much wider than r²SCAN's.", "With spin–orbit coupling a gap in r²SCAN+rVV10 is usually too narrow, so it needn't be nearer the real one than the gap without.", "r²SCAN+rVV10 can choose the wrong magnetic order, or give one to a crystal that really has none."], "caution": "Some of these results are doubtful; see the notes after them.", "values": {"refractive_index_at_long_wavelengths": 2.36, "electronic_permittivity": 5.57, "refractive_index_at_589_nm": 2.59, "refractive_index_at_589_nm_by_polarisation": {"at 39° from c": 2.31, "nearly perpendicular to the ac plane": 2.69, "at 49° from a": 2.74}, "birefringence_at_long_wavelengths": 0.328, "birefringence_at_589_nm": 0.434, "abbe_number": null, "onset_of_direct_absorption_at_1_per_μm_eV": 2.53, "onset_above_band_gap_eV": 0.39, "onset_of_direct_absorption_at_10_per_μm_eV": 2.96, "direct_absorption_at_589_nm_per_μm": 0, "efficiency_of_an_ideal_solar_cell_0.5_μm_thick_by_direct_absorption_percent": 12.7}, "structure": {"cell": {"a": 6.937, "b": 4.04, "c": 9.437, "beta": 99.76}, "sites": [["Na", "2e", 0.2053, 0.25, 0.4411], ["U", "2e", 0.352, 0.25, 0.8252], ["S", "2e", 0.0167, 0.25, 0.6986], ["S", "2e", 0.5587, 0.25, 0.3323], ["S", "2e", 0.7069, 0.25, -0.003]], "relaxed_in": "r²SCAN+rVV10", "starting_structure": "a calculated one from the Alexandria database"}, "ground_state": {"method": "r²SCAN+rVV10", "program": "dft", "energy_above_hull_meV_per_atom": 132, "magnetic_order": "antiferromagnetic"}, "notes_on_the_results": {"notes": ["Every transition is moved up by 1.11 eV, which makes the least direct gap 2.14 eV, as in HSE06. That is also its band gap.", "The transition across r²SCAN+rVV10's least direct gap is forbidden or nearly so: its Kane energy 2|p|²/m is under 0.01 eV. The first transition at that point whose mean Kane energy is 1 eV or more lies 2.68 eV higher.", "Direct absorption that is under 1 per μm, but can still matter in a thick piece, begins at the least direct gap of 2.14 eV.", "Some polarisation reaches 1 per μm at 2.18 eV, but from 2.36 to 2.52 eV none does, and only at 2.61 eV do they all. The first polarisation lies at 48° from c and the last at 3° from b, 53° apart. In between, the strongest absorption falls back to 0.30 per μm, at 2.42 eV.", "Up to 9 eV, the mean ε₂, smoothed by 0.1 eV, has peaks of 5.5 at 3.7 eV, 5.5 at 4.9 eV, 5.1 at 6.2 eV and 3.7 at 7.7 eV.", "The mean index rises by 0.2925 from 656 to 486 nm, for an Abbe number of 5.4, which doesn't count, since the crystal absorbs at or near those wavelengths.", "Sunlight (AM1.5G) offers 11.8 mA/cm² above the band gap of 2.14 eV, of which a film 500 nm thick on a mirror, with no reflection at its front, absorbs 7.5. With only the radiative loss of a perfect absorber with that gap, a film's efficiency would be 12.7%. That is as uncertain as the absorption near the edge.", "The shift exceeds the gap that it corrects, so the strength of the absorption near the edge is uncertain. Where that absorption is strong, the index is uncertain too, even at long wavelengths. In a magnet one shift for all transitions is crude, and those within an ion's own shell, which colour many such crystals, are missing. With uranium, spin–orbit coupling could lower the edge by anything from almost nothing to about 1.2 eV, and no value from this spectrum is corrected for that. If p, d or f levels of uranium form a band edge, spin–orbit coupling mixes them, which can brighten a weak or forbidden transition, though not one that parity forbids, and can shrink the spread between polarisations. r²SCAN+rVV10 misplaces the f levels of uranium, so the transitions from or to them are unreliable.", "A weaker band lies below the main absorption, and the onset at 1 per μm may be either's."]}, "run_times": {"this_property": ["HSE06 single point with band energies, 2 runs (20 atoms, 18 k-points, bands at 7 k-points, spin-polarised): 9.3 to 13 min each on 32 vCPUs (Intel Xeon).", "PBEsol+U single point, 2 runs (20 atoms, 6 k-points, spin-polarised): 23 to 99 s each on 4 vCPUs (Intel Xeon).", "PBEsol+U search for the lowest filling of the orbitals (20 atoms, 6 k-points, spin-polarised, light settings): 85 s on 4 vCPUs (Intel Xeon).", "r²SCAN+rVV10 single point with independent-particle optics, 2 runs (20 atoms, 72 k-points, spin-polarised): 2.8 min (1 k-point for the optics, 79 empty bands) and 2.0 h (142 empty bands, k·p interpolation between the k-points) on 16 vCPUs (Intel Xeon).", "Together these used 45 vCPU-hours."]}}